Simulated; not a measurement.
{"series": "Core levels after a step on α-cristobalite SiO₂(101) with 4.9 single silanols per nm²: first HfL₄ binds at O–H and loses L as HL; and in this step the radical O replaces the grafted group's L, which leaves as a radical", "what_changes": "the ligand L", "about": "These values are gathered from the members' own records, and the series may have further members that aren't given here. A pair of members is compared in the methods that have both. The methods disagree on it if two put it in opposite orders, each by more than any stated margin, and it's otherwise too close to tell if one is within that margin. Signs are counted likewise. A percentage is null where the mean size is within the margin. Agreement between methods doesn't show that they're right.", "quantities": [{"quantity": "Hf 4f7/2 binding energy from the clean face's vacuum level, in eV", "methods_and_checks": ["Plane-wave PAW DFT in VASP 6.6.1, as the difference of total energies with and without a core hole, corrected on a surface for the hole's periodic images. Each functional takes the same structure, which r²SCAN+rVV10 in our DFT code relaxed, mostly from a learned potential's proposal. Each element's binding energies are tied to one measured line, so the functionals' agreement on their size shows little, and it's their changes between members that test them. The runs have a frozen core, and on our test molecules r²SCAN's 2p shifts of Al, Si, P and S were on average 6 to 7% larger than all-electron PySCF's, by up to 0.6 eV, and some metals' were off by as large a share or more. A small shift whose initial- and final-state parts nearly cancel can be off by a larger one. A member with unlike atoms of an element gives the sort that its note names. Unless the quantity names an element, that atom can be of another element from one member to the next, as the one that binds comes first. Outside metals each face has its own zero, its vacuum level, so a change of binding energy between faces includes that of their potentials, and spectra wouldn't show it as it stands. Members can differ in their site and coverage, and their own records have the known errors."], "members": [{"member": "Cl", "note": "4f7/2 of Hf in Cl2HfO, bonded to O and 2 Cl, and to 2 O of the surface; its own record has a doubt; its sort is unchecked against measurements. Its energy was slow to settle, probably as electrons drifted into a level that the hole pulls down, so every functional's value may include some or all of that transfer.", "HSE06": 23.15, "PBEsol": 22.63}, {"member": "NEtMe", "note": "4f7/2 of Hf in C6H16HfN2O, bonded to O and 2 N, and to 2 O of the surface; its sort is unchecked against measurements", "r²SCAN": 21.42, "HSE06": 21.36, "PBEsol": 21.17}]}, {"quantity": "shift from the substrate's own line, of a surface atom that the species has changed, in eV", "methods_and_checks": ["Plane-wave PAW DFT in VASP 6.6.1, as the difference of total energies with and without a core hole, corrected on a surface for the hole's periodic images. Each functional takes the same structure, which r²SCAN+rVV10 in our DFT code relaxed, mostly from a learned potential's proposal. Each element's binding energies are tied to one measured line, so the functionals' agreement on their size shows little, and it's their changes between members that test them. The runs have a frozen core, and on our test molecules r²SCAN's 2p shifts of Al, Si, P and S were on average 6 to 7% larger than all-electron PySCF's, by up to 0.6 eV, and some metals' were off by as large a share or more. A small shift whose initial- and final-state parts nearly cancel can be off by a larger one. A member with unlike atoms of an element gives the sort that its note names. Unless the quantity names an element, that atom can be of another element from one member to the next, as the one that binds comes first. Outside metals each face has its own zero, its vacuum level, so a change of binding energy between faces includes that of their potentials, and spectra wouldn't show it as it stands. Members can differ in their site and coverage, and their own records have the known errors."], "members": [{"member": "Cl", "note": "1s of surface O bonded to Si, and to Hf of the species; its sort is unchecked against measurements", "r²SCAN": -0.56, "HSE06": -0.55, "PBEsol": -0.53}, {"member": "NEtMe", "note": "1s of surface O bonded to Si, and to Hf of the species; its sort is unchecked against measurements", "r²SCAN": -1.36, "HSE06": -1.37, "PBEsol": -1.29}], "agreement": {"margin": 0.1, "all methods": {"on_each_member's_sign": {"agree": 2, "disagree": 0}, "on_each_pair's_order": {"agree": 1, "disagree": 0}}, "HSE06 against r²SCAN": {"on_each_member's_sign": {"agree": 2, "disagree": 0}, "on_each_pair's_order": {"agree": 1, "disagree": 0}, "mean_difference": 0.0, "mean_absolute_difference_as_percent_of_the_mean_size": 1.0, "mean_absolute_difference_in_changes_between_members_as_percent_of_their_mean_size": 2.5}, "PBEsol against r²SCAN": {"on_each_member's_sign": {"agree": 2, "disagree": 0}, "on_each_pair's_order": {"agree": 1, "disagree": 0}, "mean_difference": 0.05, "mean_absolute_difference_as_percent_of_the_mean_size": 5.2, "mean_absolute_difference_in_changes_between_members_as_percent_of_their_mean_size": 5.0}}}]}